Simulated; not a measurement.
{"formula": "NaLiHgO2", "space_group": "P3m1", "property": "spin–orbit splittings at the band edges", "method": {"name": "r²SCAN with spin–orbit coupling", "program": "dft", "known_error": "In our tests on 11 semiconductors with no atom heavier than tellurium, r²SCAN's split-off energies were typically 5% under the measured ones (in Carrier and Wei, arXiv:cond-mat/0403409), while its gaps are usually too narrow, and its spin splittings have had only one test against measurement (Sakano et al., arXiv:1205.3005)."}, "notes": ["The bands, and so the gap, were made self-consistent with spin–orbit coupling, with no atom moved.", "Coordinates of k are in the reciprocal axes of the conventional cell."], "caution": "Some of these results are doubtful; see the notes after them.", "values": {"r²SCAN_gap_without_the_coupling_eV": 0.54, "r²SCAN_gap_with_the_coupling_eV": 0.53, "valence_top_at": "near k = (0.04, 0.04, 0)", "conduction_bottom_at": "Γ", "valence_spin_splitting_meV": 52, "valence_spin_splitting_coefficient_α_eV_Å": 0.12, "conduction_spin_splitting_meV": 0, "conduction_spin_splitting_coefficient_α_eV_Å": 0.28}, "structure": {"cell": {"a": 3.377, "c": 6.392}, "sites": [["Na", "1a", 0, 0, 0], ["Li", "1b", "1/3", "2/3", 0.2798], ["Hg", "1c", "2/3", "1/3", 0.6014], ["O", "1b", "1/3", "2/3", 0.8026], ["O", "1c", "2/3", "1/3", 0.2603]], "relaxed_in": "r²SCAN", "starting_structure": "a guess, made by putting other elements into a structure that a learned potential had relaxed, and scaling its cell"}, "ground_state": {"method": "r²SCAN", "program": "dft", "energy_above_hull_meV_per_atom": 165, "magnetic_order": "none"}, "notes_on_the_results": {"notes": ["r²SCAN's gap with the coupling, 0.53 eV, is well under HSE06's with spin–orbit coupling, 1.42, which can make the spin splittings many times too large.", "Without the coupling, neither edge is a threefold level that lies clear of the other bands, so no split-off energy is given.", "Spins at the valence edge: the band's two branches lie 52 meV apart. The edge lies 0.155 Å⁻¹ from Γ, where time reversal makes them meet, and 14 meV higher than the band there. Near Γ they part by 2αk, with a linear coefficient α of 0.12 eV Å across [0 0 1] and next to nothing along it. The two branches carry next to no spin. What they have is about 3% of a full spin, and its share on one axis, 55%, doesn't count.", "Spins at the conduction edge: the band's two branches lie within 1 meV of each other. Near Γ they part by 2αk, with a linear coefficient α of 0.28 eV Å across [0 0 1] and next to nothing along it. The spins circle round the point at right angles to k, in Rashba's pattern. Their component along any one axis makes up at most 50% of their squared length, with each direction of k weighted by its splitting squared. Rashba's pattern makes up 100% of the spins' squared length, with the same weights.", "The remaining notes are on the crystal's structure and ground state.", "Another structure of this formula, one from our own calculations in space group P4/nmm, lies 163 meV per atom below the crystal.", "At its size, the gap in r²SCAN is typically 20 to 40% too narrow, by our tests, and can be under half the real one."]}, "run_times": {"this_property": ["r²SCAN+SOC single point with band energies (5 atoms, 288 k-points, with a search for the band edges over many further k-points): 9 s on 16 vCPUs (Intel Xeon)."]}}